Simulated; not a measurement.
{"formula": "GaSe", "space_group": "C2/m", "property": "spin–orbit splittings at the band edges", "method": {"name": "r²SCAN with spin–orbit coupling", "program": "dft", "known_error": "In our tests on 11 semiconductors with no atom heavier than tellurium, r²SCAN's split-off energies were typically 5% under the measured ones (in Carrier and Wei, arXiv:cond-mat/0403409), while its gaps are usually too narrow, and its spin splittings have had only one test against measurement (Sakano et al., arXiv:1205.3005)."}, "notes": ["The bands, and so the gap, were made self-consistent with spin–orbit coupling, with no atom moved.", "The crystal has an inversion, which with time reversal keeps every level twofold, so no band's spins are split.", "Coordinates of k are in the reciprocal axes of the conventional cell."], "caution": "The crystal's structure or ground state is in some doubt; see the notes after the results.", "structure": {"cell": {"a": 10.127, "b": 3.778, "c": 5.438, "beta": 106.09}, "sites": [["Ga", "4i", 0.1099, 0, 0.4491], ["Se", "4i", 0.3323, 0, 0.7948]], "relaxed_in": "r²SCAN+rVV10", "starting_structure": "a calculated one from the Alexandria database"}, "values": {"r²SCAN_gap_without_the_coupling_eV": 1.06, "r²SCAN_gap_with_the_coupling_eV": 1.04, "valence_top_at": "zone-boundary point k = (1, 0, 0)", "conduction_bottom_at": "zone-boundary point k = (0, 0, 0.5)", "valence_spin_splitting_meV": 0, "valence_spin_splitting_coefficient_α_eV_Å": 0, "conduction_spin_splitting_meV": 0, "conduction_spin_splitting_coefficient_α_eV_Å": 0}, "measured": ["Measured on GaSe (layered): band gap 2.05 eV (300 K, direct).", "Measured on GaSe (phase not stated): band gap 2.05 eV (298 K)."], "ground_state": {"method": "r²SCAN+rVV10", "program": "dft", "energy_above_hull_meV_per_atom": 78, "magnetic_order": "none"}, "notes_on_the_results": {"notes": ["Without the coupling, neither edge is a threefold level that lies clear of the other bands, so no split-off energy is given.", "The remaining notes are on the crystal's structure and ground state.", "The crystal lies 78 meV per atom above another structure of this formula, a measured one (COD 2105478) in space group P-6m2.", "At its size, the gap in r²SCAN+rVV10 is typically 20 to 40% too narrow, by our tests, and can be under half the real one."]}, "run_times": {"this_property": ["r²SCAN single point, 2 runs (4 atoms): 8 s (100 k-points) and 10 s (392 k-points) on 4 vCPUs (AMD EPYC).", "r²SCAN single point with band energies, 5 runs (4 atoms, 100 k-points): from 5 s to 9 s (both of those: bands at 11 k-points) on 4 vCPUs (AMD EPYC), summing to 34 s.", "r²SCAN+SOC single point with band energies (4 atoms, 100 k-points, with a search for the band edges over many further k-points): 8 s on 16 vCPUs (AMD EPYC).", "Together these used 5.6 vCPU-minutes."]}}